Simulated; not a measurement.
{"formula": "Mn22FeC6", "space_group": "Fm-3m", "property": "electric field gradients and quadrupole couplings", "method": {"name": "r²SCAN", "program": "dft", "known_error": "In our tests on 74 crystals, none a known magnet or with a U, 83 quadrupole couplings lay typically 10% from the measured ones, but small ones can be far off, and in four salts with nearly degenerate d orbitals Fe's Mössbauer splittings were mostly 1.6 to 3 times too large."}, "notes": ["The gradients are for atoms at rest. Vzz is the tensor's principal value of largest size. A coupling is the size of eQVzz/h, for the isotope's tabulated quadrupole moment Q (Stone, IAEA, INDC(NDS)-0833, 2021). A site's number counts its element's sites in the structure's order.", "The remaining notes are on the crystal's structure and ground state.", "r²SCAN puts the magnetic metals Cr, Fe and Co too low in energy beside many of their compounds, so one that has been made can seem unstable, most of all where that element is among its competing phases.", "r²SCAN can give a metal moments that are too large, or that the real one lacks, and can choose the wrong order.", "r²SCAN's large moments on Mn made several metals' volumes over 5% too large in our tests."], "caution": "Some of these results are doubtful; see the notes after them.", "structure": {"cell": {"a": 10.712}, "sites": [["Mn", "8c", 0.25, 0.25, 0.25], ["Mn", "32f", 0.3832, 0.3832, 0.3832], ["Mn", "48h", 0, 0.169, 0.169], ["Fe", "4a", 0, 0, 0], ["C", "24e", 0.2817, 0, 0]], "relaxed_in": "r²SCAN", "starting_structure": "a calculated one from the Alexandria database"}, "values": {"sites": {"Mn1": {"Vzz_1e21_V_per_m2": -0.69, "asymmetry": 0.8, "isotope": "55Mn", "quadrupole_coupling_size_MHz": 5.49, "highest_NQR_line_MHz": 1.5}, "Mn2": {"Vzz_1e21_V_per_m2": 4.55, "asymmetry": 0.15, "isotope": "55Mn", "quadrupole_coupling_size_MHz": 36.3, "highest_NQR_line_MHz": 10.8}, "Mn3": {"Vzz_1e21_V_per_m2": 2.77, "asymmetry": 0.35, "isotope": "55Mn", "quadrupole_coupling_size_MHz": 22.1, "highest_NQR_line_MHz": 6.48}, "Fe": {"Vzz_1e21_V_per_m2": 1.09, "asymmetry": 0.6}, "C": {"Vzz_1e21_V_per_m2": 0.62, "asymmetry": 0.38}}}, "ground_state": {"method": "r²SCAN", "program": "dft", "energy_above_hull_meV_per_atom": 93, "magnetic_order": "ferrimagnetic", "kind_of_order_is_decided_in_this_method": false}, "notes_on_the_results": {"notes": ["By Löwdin's projections, Mn1's d orbitals hold 5.57 electrons, and dxy + dx²−y² − (dxz + dyz)/2 − dz² is −0.03, with z along the axis of Vzz; Mn2's d orbitals hold 5.89 electrons, and dxy + dx²−y² − (dxz + dyz)/2 − dz² is +0.03, with z along the axis of Vzz; Mn3's d orbitals hold 5.79 electrons, and dxy + dx²−y² − (dxz + dyz)/2 − dz² is +0.04, with z along the axis of Vzz. These counts move charge from anions to cations, so they compare only between sites with like neighbours, and to about 0.03 electron. A positive imbalance makes Vzz more positive, but uneven p orbitals, which aren't counted, often outweigh it.", "The structure's symmetry would allow no gradient at Mn1, but the magnetic order, or a distortion too slight to be shown, breaks that symmetry.", "At Fe and C, a coarser mesh of k-points may change the gradient by up to a quarter, or by 0.04 × 10²¹ V/m² where it is small.", "The gradients are those of the magnetic state, whose order, uneven filling of the orbitals or slight distortion can give a site a gradient or an asymmetry that the structure's symmetry forbids. Where it makes a site's atoms differ, the largest is given. Vzz runs from −0.69 to −0.60 at Mn1, from +3.53 to +4.55 at Mn2, from ±1.37 to 2.77 at Mn3 and from −0.48 to +0.62 at C. An NQR line leaves out the hyperfine field of that order, which would split it.", "The remaining notes are on the crystal's structure and ground state.", "The magnetic order is undecided, since the lowest states are too close to rank with confidence.", "A non-collinear magnetic order, of which none was calculated, is likely to be lower.", "In its magnetic order, a distortion strains the crystal by up to 0.9% and shifts atoms by up to 0.10 Å, which is averaged out in the structure that is given."]}, "run_times": {"this_property": ["r²SCAN single point with electric field gradients, 2 runs (29 atoms, spin-polarised): 22 min (6×6×6 k-mesh) and 33 min (7×7×7 k-mesh) on 16 vCPUs (Intel Xeon).", "r²SCAN single point (29 atoms, 7×7×7 k-mesh, spin-polarised): 33 min on 16 vCPUs (Intel Xeon).", "Together these used 23 vCPU-hours."]}}